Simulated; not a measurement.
{"formula": "CrSn2", "space_group": "Fddd", "property": "surface energy and work function", "of": {"face": "(0 1 0)", "termination": "half a plane of Cr2Sn2, with Sn at 0.80 Å, Sn at 1.59 Å, Cr2Sn2 at 2.42 Å and Sn at 3.25 Å beneath it as cut"}, "method": {"name": "r²SCAN on a slab", "program": "dft", "known_error": "In our r²SCAN tests on four faces of Fe and Ni, work functions were 0.25 to 1.0 eV too low, and Fe's mean surface energy matched measurement; other magnets' are untested."}, "notes": ["The slab was started in the crystal's magnetic order, and no other was tried at the face.", "The surface stress is rough: in our test on one face of a metal, it went from 0.8 to 1.9 N/m with the mesh and the thickness.", "The moments are sizes, for each element's outermost atoms, however deep those lie. Each is within a sphere whose radius is about 0.4 of its atom's shortest bond, so a change in that bond at the face changes the value by that alone.", "The cut leaves half of one plane on each side, and a face that ends in a whole plane can have very different values.", "The cut breaks 34.1 Sn–Sn (3.13 to 3.64 Å), 15.2 Cr–Sn (2.84 to 2.91 Å) and 3.8 Cr–Cr (2.98 Å) bonds per nm², for the two new faces together.", "The slab is bare and stoichiometric. A learned potential (PET-OMat) chose its cut and starting positions, from which r²SCAN relaxed it. A reconstruction may have been missed, and no other thickness was tried.", "The values leave out spin–orbit coupling.", "The remaining notes are on the crystal's structure and ground state.", "A real form can lie above another if it is made at high pressure or temperature. DFT can also misrank two forms, as r²SCAN puts rutile above anatase, and hcp Co above bcc.", "r²SCAN puts the magnetic metals Cr, Fe and Co too low in energy beside many of their compounds, so one that has been made can seem unstable, most of all where that element is among its competing phases. r²SCAN puts grey tin, the reference for Sn, about 0.1 eV per atom too far below white tin, the metal (against the real difference in Mehl et al., arXiv:2010.07168). So a metal's formation energy can be about 0.1 eV too high for each Sn atom, as our fit to measured intermetallics also finds, with a wide scatter. That changes its energy above the hull only where elemental Sn is a competing phase.", "r²SCAN can give a metal moments that are too large, or that the real one lacks, and can choose the wrong order.", "r²SCAN's large moments on Cr made several metals' volumes over 5% too large in our tests."], "caution": "The crystal's structure or ground state is in some doubt; see the notes after the results.", "values": {"surface_energy_J_per_m2": 0.71, "work_function_eV": 4.23, "tensile_surface_stress_averaged_over_directions_N_per_m": 1.2, "outer_atoms_move_out_from_slab_middle_A": {"Cr": -0.14, "Sn": 0.05}, "moment_within_spheres_of_topmost_atoms_μB": {"Cr": 3.49}, "their_moment_within_spheres_in_the_crystal_μB": {"Cr": 3.29}}, "structure": {"origin_choice": 2, "cell": {"a": 5.62, "b": 9.803, "c": 18.782}, "sites": [["Cr", "16g", 0.125, 0.125, 0.2527], ["Sn", "16f", 0.125, 0.2907, 0.125], ["Sn", "16g", 0.125, 0.125, 0.5418]], "relaxed_in": "r²SCAN", "starting_structure": "a measured one from the Crystallography Open Database", "slab": {"atoms": 72, "thickness_A": 14.7, "surface_cell": {"a": 5.62, "b": 18.78, "gamma": 90.0}}}, "ground_state": {"method": "r²SCAN", "program": "dft", "energy_above_hull_meV_per_atom": 119, "magnetic_order": "antiferromagnetic"}, "notes_on_the_results": {"notes": ["Another cut of this face gives 0.68 J/m².", "The remaining notes are on the crystal's structure and ground state.", "Its volume ends 10% larger than in the measured structure from which it began, which is beyond the usual error.", "Another structure of this formula, one built by analogy in space group I4/mcm, lies 41 meV per atom below the crystal.", "In its magnetic order, a distortion strains the crystal by up to 0.9% and shifts atoms by up to 0.09 Å, which is averaged out in the structure that is given."]}, "run_times": {"this_property": ["The learned potential PET-OMat, first guess at the structure, which DFT may not use (24 atoms): 10 s on 4 vCPUs (Intel Xeon).", "The learned potential PET-OMat, screening and relaxations of candidate slabs, 4 runs: from 12 s (at most 100 atoms) to 4.4 min (at most 96 atoms, 11 faces) on 16 vCPUs (AMD EPYC), summing to 6.9 min.", "r²SCAN relaxation in a fixed cell, 4 runs (spin-polarised, cell with vacuum): from 34 min (48 atoms, 28 k-points, 5 steps) to 4.5 h (72 atoms, 14 k-points, 5 steps) on 16 vCPUs (AMD EPYC), summing to 6.9 h.", "r²SCAN single point, 4 runs (spin-polarised, cell with vacuum): from 13 min to 23 min (both of those: 72 atoms, 30 k-points) on 32 vCPUs, summing to 65 min.", "r²SCAN single point, 3 runs (24 atoms, spin-polarised): from 6.9 min (420 k-points) to 15 min (480 k-points) on 16 vCPUs (AMD EPYC), summing to 31 min.", "Together these used 154 vCPU-hours.", "These runs were for 4 cuts of its faces together."]}}